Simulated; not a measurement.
{"formula": "NaAgCrCl6", "space_group": "C2", "property": "orbital make-up of the electronic states", "method": {"name": "r²SCAN+U (U = 1 eV on Cr), with Löwdin's projections of the states", "program": "our DFT code", "known_error": "In our tests on eleven compounds of Cr to Ni, VASP's U, which acts on other orbitals than our DFT code's, gave the d states 1 to 9 points more of the valence edge, in one made the lowest empty state another band's, and moved the d states' centre up by up to 0.4 eV and the anion's p down by up to 0.6 in the five where those were compared, while another choice of orbitals often changes a share by 10 to 60% of itself."}, "notes": ["Our DFT code projects the states on free atoms' orbitals, made orthogonal by Löwdin's method, and our own script averages over energy, so counts and shares are approximate.", "A shell's centre is the mean energy of the middle 80% of its filled states, over all its element's atoms, and its marks are the means around their 10% and 90% points. Its count includes its share of the bonds, so a formally empty shell has one too.", "Energies are from the valence-band top, and states are counted down to −12 eV, or −17 for Cr 3d and Cl 3p. A shell may have gaps between its marks, so its centre is a mean and needn't be a level. Weight in a distant band can pull a mark far out, and the centre too.", "The U lowers the filled states of the shell that it acts on and raises the empty ones, so these figures depend on its size.", "The shares of the highest filled and the lowest empty state are means over any states that are degenerate with them. Those within 0.3 eV can differ, since a flatter band nearby can outweigh that state.", "The rest of the states lies in shells that aren't named, such as most elements' outer s, or in no orbital, as between the atoms. Most metals' empty p shells aren't projected on, so their neighbours' counts and shares take in part of that weight.", "The remaining notes are on the crystal's structure and ground state.", "r²SCAN+U can choose the wrong magnetic order, or give one to a crystal that really has none."], "caution": "The crystal's structure or ground state is in some doubt; see the notes after the results.", "structure": {"cell": {"a": 6.636, "b": 10.758, "c": 6.085, "beta": 93.45}, "sites": [["Na", "2a", 0, 0, 0], ["Ag", "2b", 0, 0.6672, 0.5], ["Cr", "2b", 0, 0.3293, 0.5], ["Cl", "4c", 0.1357, 0.4918, 0.7333], ["Cl", "4c", 0.1494, 0.1853, 0.74], ["Cl", "4c", 0.2042, 0.8294, 0.7052]], "relaxed_in": "r²SCAN+U (U = 1 eV on Cr)", "starting_structure": "a calculated one from the Alexandria database"}, "values": {"filled_shells": {"Ag 4d": {"electrons_per_atom": 9.5, "centre_eV": -3.04, "lower_mark_eV": -4.5, "upper_mark_eV": -1.0}, "Cr 3d": {"electrons_per_atom": 4.4, "centre_eV": -2.46, "lower_mark_eV": -5.1, "upper_mark_eV": -0.7}, "Cl 3p": {"electrons_per_atom": 5.5, "centre_eV": -2.25, "lower_mark_eV": -4.1, "upper_mark_eV": -0.6}}, "shares_within_0.3_eV_of_the_valence_band_top_percent": {"Cl 3p": 72, "Ag 4d": 24, "Cr 3d": 2, "the rest": 1}, "shares_within_0.3_eV_of_the_conduction_band_bottom_percent": {"Cl 3p": 61, "Ag 4d": 35, "Cr 3d": 2, "the rest": 2}, "shares_of_the_highest_filled_state_percent": {"Cl 3p": 72, "Ag 4d": 24, "Cr 3d": 3, "the rest": 1}, "shares_of_the_lowest_empty_state_percent": {"Cl 3p": 60, "Ag 4d": 36, "Cr 3d": 2, "the rest": 2}}, "ground_state": {"method": "r²SCAN+U", "program": "our DFT code", "energy_above_hull_meV_per_atom": 32, "magnetic_order": "antiferromagnetic"}, "notes_on_the_results": {"notes": ["The remaining notes are on the crystal's structure and ground state.", "The crystal's relaxation began in space group P312 with 9 atoms in the primitive cell, and didn't keep that symmetry.", "Against the structure on which the magnetic orders were first compared, the lowest one's relaxation strains the crystal by up to 5.5% and shifts atoms by up to 0.15 Å.", "The crystal has moments on Ag, which has no U, and in our tests on such compounds the gap in r²SCAN+U was typically a third of HSE06's."]}, "run_times": {"this_property": ["Our DFT code, r²SCAN+U single point with density of states (36 atoms, 45 k-points, 324-point k-mesh for the density of states, spin-polarised): 3.8 min on 16 vCPUs (AMD EPYC)."]}}